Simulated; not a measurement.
{"formula": "InSb2Te4", "space_group": "Cmcm", "property": "Mössbauer parameters", "of": {"nucleus": "121Sb"}, "method": {"name": "r²SCAN+rVV10", "program": "dft", "known_error": "In our tests its isomer shifts missed 16 measured ones by 0.5 mm/s on average, and its quadrupole couplings missed 83 measured ones of various elements, three of them Sb's, by 10% in the median."}, "notes": ["The parameters are for atoms at rest. Velocities are for the γ ray of 37.13 keV. The coupling is eQVzz, for the ground level's tabulated quadrupole moment Q of −543 mb (Stone, IAEA, INDC(NDS)-0833, 2021).", "The isomer shift is against InSb, from the density at the nucleus by a straight line that is fitted to the measured shifts of 16 sites. In our tests that line put InSb itself at +0.47 mm/s, and not at zero. How well it ranks similar crystals hasn't been tested.", "Spin–orbit coupling is left out, which can move the gradients at and beside In, Sb and Te. In our tests it moved some heavy elements' by next to nothing, and Bi's in Bi₂Se₃ by over half."], "caution": "Some of these results are doubtful; see the notes after them.", "structure": {"cell": {"a": 4.233, "b": 14.183, "c": 14.919}, "sites": [["In", "4c", 0, 0.0981, 0.25], ["Sb", "8f", 0, 0.3604, 0.062], ["Te", "4a", 0, 0, 0], ["Te", "4c", 0, 0.4534, 0.25], ["Te", "8f", 0, 0.2782, 0.625]], "relaxed_in": "r²SCAN+rVV10", "starting_structure": "a calculated one from the Alexandria database"}, "values": {"sites": {"Sb": {"isomer_shift_mm_per_s": -5.78, "quadrupole_coupling_mm_per_s": -2.06, "Vzz_1e21_V_per_m2": 4.7, "asymmetry": 0.12, "Vzz_axis": "at 14° to its shortest bond (to Te)"}}}, "ground_state": {"method": "r²SCAN+rVV10", "program": "dft", "energy_above_hull_meV_per_atom": 103, "magnetic_order": "none"}, "notes_on_the_results": {"notes": ["At Sb, a coarser mesh of k-points changes the quadrupole coupling by 0.13 mm/s.", "By Löwdin's projections, Sb's valence shell holds 1.90 s and 2.77 p electrons, of which the p orbital along the axis of Vzz holds 0.90 electrons, and the two across it 0.94 each on average. These counts move charge from anions to cations, so they compare only between sites with like neighbours, and to about 0.03 electron. In our tests an imbalance of under 0.2 electron followed the gradient poorly. In a few test crystals an s electron was worth about −19 mm/s of shift, and a p electron +1.", "The remaining notes are on the crystal's structure and ground state.", "Another structure of this formula, one from Alexandria in space group R-3m, lies 67 meV per atom below the crystal."]}, "run_times": {"this_property": ["r²SCAN+rVV10 single point with electric field gradients, 2 runs (14 atoms): 19 s (192 k-points) and 37 s (450 k-points) on 16 vCPUs (AMD EPYC).", "r²SCAN+rVV10 single point (14 atoms, 192 k-points): 33 s on 16 vCPUs (AMD EPYC).", "Together these used 24 vCPU-minutes."]}}